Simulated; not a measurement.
{"formula": "CaCuP2O7", "space_group": "P2_1/c", "property": "the electronic and static permittivities, Born charges and optical vibrations at Γ", "method": {"name": "the dielectric response, starting from the crystal as relaxed in RPBE", "program": "our DFT code", "run_in": "RPBE", "as_run": ["Our DFT code calculated the response to a field and the vibrations at Γ by perturbation theory in RPBE, for the relaxed crystal, in its magnetic order."], "by_quantity": ["birefringence: RPBE, of the electrons alone, at long wavelengths; in size", "refractive index: RPBE, of the electrons alone, at long wavelengths"], "in_general": "Perturbation theory gives the electronic permittivity and, except in most magnets, the Born charges. Where it can't take the ground state's functional, another stands in. Harmonic vibrations give the ions' part. Against measurements, r²SCAN's electronic permittivity was typically 5% off (HSE06's 2%), at worst 31% high or 66% low, and the top frequency 3%. Across 120 crystals, r²SCAN's static permittivity was typically 4% off below 20, and 21% above. Our DFT code gives the electrons' response and force constants. A repeat uses VASP. Our own scripts take slopes where runs give only forces or Berry phases, impose symmetry and sum rules, find the modes, and apply Gonze and Lee's formulas.", "caveats": ["In our tests r²SCAN's ε∞ was 7% above measurement in GaAs, but 29% in Cu₂O, whose band edge has d states."]}, "notes": ["Our DFT code calculated the response to a field and the vibrations at Γ by perturbation theory in RPBE, for the relaxed crystal, in its magnetic order."], "caution": "Some of these results are doubtful; see the notes after them.", "structure": {"cell": {"a": 5.4, "b": 8.262, "c": 13.689, "beta": 110.6}, "sites": [["Ca", "4e", 0.0245, 0.1854, 0.2337], ["Cu", "4e", 0.3239, 0.6411, 0.61], ["P", "4e", 0.3237, 0.2037, 0.0173], ["P", "4e", 0.417, 0.0287, 0.6693], ["O", "4e", 0.1154, 0.1979, 0.9081], ["O", "4e", 0.1897, 0.0425, 0.7117], ["O", "4e", 0.2504, 0.101, 0.0988], ["O", "4e", 0.3172, 0.1069, 0.5537], ["O", "4e", 0.3285, 0.6205, 0.7627], ["O", "4e", 0.3865, 0.6684, 0.4745], ["O", "4e", 0.5005, 0.6462, 0.1575]], "relaxed_in": "RPBE", "starting_structure": "a measured one from the Crystallography Open Database"}, "values": {"electronic_permittivity": 3.48, "static_permittivity": 9.8, "refractive_index": 1.867, "birefringence": 0.208, "lowest_optical_vibration_at_Γ_in_cm⁻¹": 62, "highest_vibration_at_Γ_without_the_longitudinal_shift_in_cm⁻¹": 1120, "highest_vibration_at_Γ_with_the_longitudinal_shift_in_cm⁻¹": 1136}, "notes_on_the_results": {"notes": ["Electronic permittivity ε∞, with the ions held: 3.75 along b, and from 2.98 to 3.72 in the plane of a and c, with a mean of 3.48. Well below the gap and above the vibrations, the mean gives a refractive index of 1.867, and the birefringence is 0.208. In RPBE, whose gaps are usually too narrow, the least direct gap is only 0.91 eV, so the index and the figures that follow from it may be too large. In our tests r²SCAN's ε∞ was 7% above measurement in GaAs, but 29% in Cu₂O, whose band edge has d states.", "Born charges in e, as means over directions, with their range over an element's sites: Ca +2.64, Cu +2.02, P +3.56 to +3.71, O −1.91 to −1.53.", "Static permittivity, with the ions free and the cell held: 10.3 along b, and from 9.11 to 10.1 in the plane of a and c, with a mean of 9.83. Of the 6.34 that the ions add to the mean, 0.61 comes from the vibration at 158 cm⁻¹ (kinetic energy 37% O, 36% Ca and 18% Cu), 0.57 from that at 107 cm⁻¹ (55% Ca and 30% O) and 0.53 from that at 154 cm⁻¹ (41% O, 36% Ca and 15% Cu). The polar vibrations' mean frequency, weighted by what each adds and taken over inverse squares, is 166 cm⁻¹.", "Optical vibrations at Γ, without the longitudinal shift, run from 62 to 1120 cm⁻¹, and number 129. The lowest one's kinetic energy is 37% O, 24% Cu, 24% Ca and 15% P, and the highest one's 57% O and 43% P. With the field that a long polar wave brings, the highest frequency in any direction is 1136 cm⁻¹."], "on_the_method": {"caveats": ["In RPBE, whose gaps are usually too narrow, the least direct gap is only 0.91 eV, so the index and the figures that follow from it may be too large."]}}, "run_times": {"this_calculation": ["Our DFT code, RPBE DFPT Γ-point phonons, permittivity and Born charges with their ground state (44 atoms, 40 k-points, 160-point k-mesh for the field's response in a reduced basis, spin-polarised): 62 min on 32 vCPUs (AMD EPYC)."]}}